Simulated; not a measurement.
{"formula": "CuInSeS", "space_group": "I2_12_12_1", "property": "surface energy and band edges", "of": {"face": "(1 0 1)", "terminations": ["Cu, with Se at 0.56 Å beneath it as cut", "S, with In at 0.76 Å beneath it as cut"]}, "method": {"name": "r²SCAN on a slab, with HSE06 for the band edges that are marked so", "program": "dft", "known_error": "In our tests on ten faces, ionisation energies were on average 0.4 eV off in HSE06 and 0.8 in r²SCAN, and up to 1.1 and 1.7 too low (MgO), and seven faces' affinities 0.3 and 0.4 eV off on average, and up to 0.9 and 1.2; the surface energy is untested."}, "notes": ["Those differ slightly, which adds to the error of any difference between the runs, and can by itself fail a check.", "The cut breaks 5.5 Cu–S (2.29 Å), 2.8 Cu–Se (2.45 Å) and 2.8 In–Se (2.60 Å) bonds per nm², for the two new faces together.", "The slab's two sides differ, so its energy and stress are their means, and any pair of numbers is in the order of the terminations.", "The slab is bare and stoichiometric. A learned potential (PET-OMat) chose its cut and starting positions, from which r²SCAN relaxed it, with its middle held. A reconstruction may have been missed.", "The remaining notes are on the crystal's structure and ground state.", "r²SCAN puts Cu's and Ag's filled d levels too high, so such a compound's gap is typically 0.6 to 1.1 eV too narrow, and can close."], "caution": "Some of these results are doubtful; see the notes after them.", "structure": {"cell": {"a": 5.654, "b": 5.663, "c": 11.411}, "sites": [["Cu", "4c", 0, 0.25, 0.1399], ["In", "4c", 0, 0.25, 0.6274], ["Se", "4b", 0.25, 0.464, 0], ["S", "4a", 0.2276, 0, 0.25]], "relaxed_in": "r²SCAN", "starting_structure": "a calculated one from the Materials Project", "slab": {"atoms": 32, "thickness_A": 20.3, "surface_cell": {"a": 5.66, "b": 6.97, "gamma": 114.0}}}, "values": {"mean_surface_energy_J_per_m2": 0.47, "ionisation_energy_eV": [5.09, 5.33], "electron_affinity_eV": [4.89, 5.13], "ionisation_energy_hse06_eV": [5.69, 5.9], "electron_affinity_hse06_eV": [4.7, 4.92], "mean_tensile_surface_stress_averaged_over_directions_N_per_m": 0.1, "outer_atoms_move_out_from_slab_middle_A": [{"Cu": -0.88}, {"S": -0.12}]}, "ground_state": {"method": "r²SCAN", "program": "dft", "energy_above_hull_meV_per_atom": 5, "magnetic_order": "none"}, "notes_on_the_results": {"notes": ["Relaxing moves Cu atoms by up to 1.1 Å, so the values are of a face that has rearranged, and may no longer end as it was cut."]}, "run_times": {"this_property": ["The learned potential PET-OMat, first guess at the structure, which DFT may not use (8 atoms): 7 s on 4 vCPUs (AMD EPYC).", "The learned potential PET-OMat, screening and relaxations of candidate slabs, 3 runs (at most 128 atoms): from 45 s (1 face) to 5.1 min (14 faces) on 16 vCPUs (AMD EPYC), summing to 7.2 min.", "r²SCAN single point, 11 runs: from 35 s (24 atoms, 25 k-points, cell with vacuum) to 2.2 min (40 atoms, 64 k-points, cell with vacuum) on 16 vCPUs (AMD EPYC), summing to 9.3 min.", "r²SCAN single point, 6 runs: from 17 s (8 atoms, 175 k-points) to 50 s (24 atoms, 9 k-points, cell with vacuum) on 4 vCPUs (AMD EPYC), summing to 3.1 min.", "r²SCAN relaxation in a fixed cell, 6 runs (16 k-points, cell with vacuum, 5 steps): from 40 s (24 atoms) to 78 s (40 atoms) on 16 vCPUs (AMD EPYC), summing to 5.0 min.", "r²SCAN single point with band energies, 3 runs (25 k-points, cell with vacuum): from 98 s (32 atoms, bands at 29 k-points) to 1.9 min (40 atoms, bands at 20 k-points) on 16 vCPUs (AMD EPYC), summing to 5.2 min.", "r²SCAN single point with band energies, 2 runs (8 atoms, bands at 1 k-point): 12 s (75 k-points) and 12 s (5×5×5 k-mesh) on 4 vCPUs (AMD EPYC).", "HSE06 single point (8 atoms, 75 k-points): 17 s on 16 vCPUs (AMD EPYC).", "HSE06 single point, 4 runs: from 43 s (8 atoms, 75 k-points) to 14 min (24 atoms, 9 k-points, cell with vacuum) on 16 vCPUs (AMD EPYC), summing to 33 min.", "HSE06 single point with band energies (8 atoms, 75 k-points, bands at 4 k-points): 36 s on 16 vCPUs (AMD EPYC).", "Together these used 17 vCPU-hours.", "These runs were for 3 cuts of its faces together."]}}